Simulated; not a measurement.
{"formula": "SrPb2S3", "space_group": "Immm", "property": "relaxed structure and formation energy", "method": {"name": "r²SCAN+rVV10", "program": "dft"}, "notes": ["A learned potential took the relaxation's first steps, and DFT finished it. No distortion of lower symmetry was looked for, except any that an order of spins or orbitals brings, so the crystal may be unstable against one.", "The values with spin–orbit coupling rest on a further run, with no atom moved. All the others leave it out. In our tests on four compounds of Pb, formation energies lay 0.12 eV per atom below measured enthalpies on average without the coupling, and 0.03 below with it.", "The hull is built from a list of measured and predicted phases of these elements, in the same method. Most of those were relaxed by a learned potential and then loosely by DFT, which in a few left the potential's cell as it was.", "Without spin–orbit coupling, which lowers free atoms of Tl, Pb, Bi and Po, the cohesive energy is too high.", "A label such as S1 counts that element's sites, in the structure's order.", "The formation energy is relative to fcc Sr (ferromagnetic in r²SCAN+rVV10, unlike the real metal; the moments lower that metal by about 8 meV per Sr atom), fcc Pb and orthorhombic S₈.", "Our list of phases has no other structure of this formula, so none was compared.", "Without spin–orbit coupling, the gap in r²SCAN+rVV10 of a compound of Pb, Bi or Po can be far wider than the real one, as it is in PbTe and Bi₂Te₃.", "With spin–orbit coupling a gap in r²SCAN+rVV10 is usually too narrow, so it needn't be nearer the real one than the gap without."], "structure": {"cell": {"a": 4.223, "b": 5.963, "c": 12.685}, "sites": [["Sr", "2a", 0, 0, 0], ["Pb", "4i", 0, 0, 0.3332], ["S", "2d", 0.5, 0, 0.5], ["S", "4j", 0.5, 0, 0.1661]], "relaxed_in": "r²SCAN+rVV10", "before_relaxation": {"source": "a calculated one from the Alexandria database", "space_group": "Immm", "cell": {"a": 4.261, "b": 6.013, "c": 12.802}, "sites": [["Sr", "2a", 0, 0, 0], ["Pb", "4i", 0, 0, 0.3333], ["S", "2d", 0.5, 0, 0.5], ["S", "4j", 0.5, 0, 0.1656]]}}, "values": {"formation_energy_eV_per_atom": -1.276, "energy_above_hull_meV_per_atom": 9, "cohesive_energy_eV_per_atom": 4.17, "band_gap_eV": 1.7, "gap_is_direct": false, "least_direct_gap_eV": 1.8, "density_g_per_cm3": 6.22, "volume_Å3_per_atom": 26.62, "magnetic_order": "none", "formation_energy_with_spin_orbit_eV_per_atom": -1.192, "band_gap_with_spin_orbit_eV": 1.08, "least_direct_gap_with_spin_orbit_eV": 1.08, "dimensions_of_bonding": 3, "is_polar": false, "nearest_neighbours_Å": {"Pb–S": 2.98, "Sr–S": 2.98}, "neighbours": {"Sr": "6 S at 2.98 Å [SrS₆ octahedron]", "Pb": "6 S (2 at 2.98 and 4 at 2.99 Å) [PbS₆ octahedron]", "S1": "2 Sr at 2.98 Å and 4 Pb at 2.99 Å", "S2": "4 Pb (2 at 2.98 and 2 at 2.99 Å) and 2 Sr at 2.98 Å"}, "lowest_mixture_of_other_formulas": [{"formula": "SrPbS2", "space_group": "P4/mmm", "share_of_atoms": 0.667, "formation_energy_eV_per_atom": -1.591, "structure_is_from": "OQMD"}, {"formula": "PbS", "space_group": "Fm-3m", "share_of_atoms": 0.333, "formation_energy_eV_per_atom": -0.671, "structure_is_from": "the Materials Project"}], "energy_above_that_mixture_meV_per_atom": 9}, "notes_on_the_results": {"notes": ["Through its 6 S, Sr shares edges with 2 Sr and 10 Pb, and corners with 2 Sr (Sr–S–Sr 180°) and 4 Pb. Through its 6 S, Pb shares edges with 5 Sr and 7 Pb, and corners with 2 Sr and 4 Pb (Pb–S–Pb 180°).", "The relaxed crystal is itself among the listed phases, one from Alexandria.", "No moments survive from a start with parallel spins.", "The band gap is indirect, from a point near k = (0, 0.57, 0) to the zone-boundary point k = (0.5, 0.5, 0). The least direct gap lies at a point near k = (0, 0.57, 0). Here k is in the reciprocal axes of the conventional cell."], "on_the_method": {"known_error": "On compounds with a large volume per atom in our tests, it missed measured formation enthalpies by 0.06 eV per atom and volumes by 1.7% on average. Its competing phases and elements may have used any of our builds. Put on one zero, their energies agreed within 0.13 meV per atom in nine of ten, but about one magnetic run in fifty ended in another state."}}, "run_times": {"relaxation_and_ground_state": ["The learned potential PET-MAD, first guess at the structure, which DFT may not use (6 atoms): 10 s on 4 vCPUs (AMD EPYC).", "r²SCAN+rVV10 single point, 2 runs (6 atoms): 7 s (48 k-points) and 11 s (72 k-points, spin-polarised) on 4 vCPUs (Intel Xeon).", "r²SCAN+rVV10 relaxation (6 atoms, 72 k-points, 6 steps): 11 s on 4 vCPUs (Intel Xeon).", "r²SCAN+rVV10 relaxation (6 atoms, 243 k-points, 4 steps): 10 s on 16 vCPUs (AMD EPYC).", "r²SCAN+rVV10 single point with band energies, 3 runs (6 atoms, 64 k-points): from 7 s (bands at 21 k-points) to 11 s (bands at 22 k-points) on 4 vCPUs, summing to 28 s.", "r²SCAN+rVV10+SOC single point with band energies (6 atoms, 48 k-points, bands at 10 k-points): 11 s on 4 vCPUs (AMD EPYC).", "r²SCAN+rVV10+SOC single point with band energies (6 atoms, 48 k-points, with a search for the band edges over many further k-points): 21 s on 16 vCPUs (Intel Xeon).", "Together these used 13 vCPU-minutes."]}}